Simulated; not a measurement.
{"formula": "SrNi12B6", "space_group": "R-3m", "property": "optical response and colour of a metal", "method": {"name": "r²SCAN", "program": "dft", "known_error": "In our tests on 21 metals, its reflectance near 633 nm missed the measured one by 4 percentage points in the median, but by 19 to 28 in copper, TiN and AuAl₂, and in an earlier test by 38 in VN."}, "notes": ["The spectrum is that of independent particles, without local fields or spin–orbit coupling. The free electrons' damping isn't calculated, but taken as 0.1 eV. The transitions between bands are smeared by 0.1 eV, and their lifetimes, which would smooth peaks and dips, are left out.", "A reflectance is a flat surface's at normal incidence, and the colour is that of its mirror reflection in daylight. They and ε are means over polarisations. The film is free-standing and has that mean ε, and the sunlight is AM1.5G. The sphere is far smaller than the wavelength, and a value for a range is a mean over photon energy.", "The lowest plasmon is taken as the first energy at which ε₁ rises through zero with an ε₂ under 2, or under 5 if that zero is sharp. The strongest peak of energy loss can lie far higher. Over 8 eV ε₁ often grazes zero, so the plasmon can be many eV wide, and another zero could have counted. Its energy hasn't been tested against measurement."], "values": {"unscreened_plasma_energy_of_free_electrons_eV": 3.24, "polarisation_of_plasmon_and_onset": "none, as they are those of the mean ε", "lowest_plasmon_eV": 16.86, "interband_onset_eV": null, "reflectance_percent": {"450 nm": 48, "550 nm": 53, "633 nm": 60, "650 nm": 60}, "permittivity_at_633_nm": {"ε1": -6.0, "ε2": 19}, "interband_ε2": {"0.5 eV": 82, "0.75 eV": 52, "1 eV": 44, "1.25 eV": 26, "1.5 eV": 24, "2 eV": 17, "3 eV": 9.8, "5 eV": 6.9}, "plasmonic_quality_−ε1/ε2_at_633_nm": 0.33, "colour_CIELAB": {"L*": 79, "a*": 1, "b*": 6, "C*": 6}, "sunlight_absorbed_by_an_opaque_piece_percent": 40, "daylight_through_a_10_nm_film_percent": 28, "width_of_hyperbolic_range_eV": 0.0, "absorption_of_a_small_sphere_in_water_um2_per_um3": {"400 to 700 nm": 20, "700 to 1350 nm": 5.3}, "mean_interband_ε2_from_800_to_2500_nm": 42}, "structure": {"cell": {"a": 9.517, "c": 7.368}, "sites": [["Sr", "3a", 0, 0, 0], ["Ni", "18g", 0.368, 0, 0.5], ["Ni", "18h", 0.0911, 0.9089, 0.3705], ["B", "18h", 0.1414, 0.8586, 0.626]], "relaxed_in": "r²SCAN", "starting_structure": "a measured one from the Crystallography Open Database"}, "ground_state": {"method": "r²SCAN", "program": "dft", "energy_above_hull_meV_per_atom": 0, "magnetic_order": "none"}, "notes_on_the_results": {"notes": ["The mean ε₁ first rises through zero at 3.72 eV, but with an ε₂ of 7.8 that is too damped to count as a plasmon. The lowest zero that is sharp, or has little loss, is the plasmon at 16.86 eV.", "The mean ε₂ of the transitions between bands is already over 1 at 0.3 eV, the lowest energy that is looked at, so no onset is given. A clear window, in which it stays under 1 just above the plasmon, is looked for only where the plasmon lies under 5 eV.", "The absorption of a small sphere of it in water has no strong, clear peak between 0.5 and 5 eV, but rises to 61 μm² per μm³ by 5 eV. The sphere's plasmon needs ε₁ near −3.5 and a small ε₂.", "From 2.85 eV to 3.91 eV, ε₁ is negative for one polarisation and positive for another, and that is the widest of several such stretches. But to count as hyperbolic it has to be larger in size than ε₂ in both, and no such range is 0.05 eV wide. Within that stretch it comes nearest at 3.41 eV, where ε is −1.5 + 8.5i across c and 1.5 + 8.4i along c."]}, "run_times": {"this_property": ["r²SCAN single point with independent-particle optics (19 atoms, 7×7×7 k-mesh, 130 empty bands): 33 min on 4 vCPUs (AMD EPYC)."]}}